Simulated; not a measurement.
{"series": "Core levels after adsorption of ZrCl4 on Si(100)", "what_changes": "how the surface is ended", "about": "These values are gathered from the members' own records, and the series may have further members that aren't given here. A pair of members is compared in the methods that have both. The methods disagree on it if two put it in opposite orders, each by more than any stated margin, and it's otherwise too close to tell if one is within that margin. Signs are counted likewise. A percentage is null where the mean size is within the margin. Agreement between methods doesn't show that they're right.", "quantities": [{"quantity": "Zr 3d5/2 binding energy from the clean face's vacuum level, in eV", "methods_and_checks": ["Plane-wave PAW DFT in VASP 6.6.1, as the difference of total energies with and without a core hole, corrected on a surface for the hole's periodic images. Each functional takes the same structure, which r²SCAN+rVV10 in our DFT code relaxed, mostly from a learned potential's proposal. Each element's binding energies are tied to one measured line, so the functionals' agreement on their size shows little, and it's their changes between members that test them. The runs have a frozen core, and on our test molecules r²SCAN's 2p shifts of Al, Si, P and S were on average 6 to 7% larger than all-electron PySCF's, by up to 0.6 eV, and some metals' were off by as large a share or more. A small shift whose initial- and final-state parts nearly cancel can be off by a larger one. A member with unlike atoms of an element gives the sort that its note names. Unless the quantity names an element, that atom can be of another element from one member to the next, as the one that binds comes first. Outside metals each face has its own zero, its vacuum level, so a change of binding energy between faces includes that of their potentials, and spectra wouldn't show it as it stands. Members can differ in their site and coverage, and their own records have the known errors."], "members": [{"member": "bare Si(100), with buckled dimers (p(2×2))", "note": "3d5/2 of Zr in ZrCl4, bonded to 4 Cl, and to 2 Si of the surface; its own record has a doubt; its sort is unchecked against measurements. Its energy was slow to settle, probably as electrons drifted into a level that the hole pulls down, so every functional's value may include some or all of that transfer.", "r²SCAN": 185.88, "HSE06": 185.76, "PBEsol": 185.56}, {"member": "Si(100)-(2×1), with one F on each dimer atom", "note": "3d5/2 of Zr in ZrCl4, bonded to 4 Cl, and to 2 F of the surface; its own record has a doubt; its sort is unchecked against measurements. Its energy was slow to settle, probably as electrons drifted into a level that the hole pulls down, so every functional's value may include some or all of that transfer.", "HSE06": 188.42, "PBEsol": 187.92}, {"member": "Si(100)-(2×1), with one H on each dimer atom", "note": "3d5/2 of Zr in ZrCl4, bonded to 4 Cl and H; its own record has a doubt; its sort is unchecked against measurements. Its energy was slow to settle, probably as electrons drifted into a level that the hole pulls down, so every functional's value may include some or all of that transfer. Its values, but for PBEsol's, are from a second start, which stops sooner, with less transfer of electrons, and where a transfer is real the first may be the better.", "HSE06": 187.48, "PBEsol": 187.02}, {"member": "Si(100)-(2×1), with one NH₂ and one H on each dimer, and every NH₂ on the same side of the row", "note": "3d5/2 of Zr in ZrCl4, bonded to 4 Cl, and to 2 N of the surface; its own record has a doubt; its sort is unchecked against measurements. Its energy was slow to settle, probably as electrons drifted into a level that the hole pulls down, so every functional's value may include some or all of that transfer.", "r²SCAN": 186.28, "HSE06": 186.29, "PBEsol": 185.84}, {"member": "Si(100)-(2×1), with one OH and one H on each dimer, and every OH on the same side of the row", "note": "3d5/2 of Zr in ZrCl4, bonded to 4 Cl, and to 2 O of the surface; its own record has a doubt; its sort is unchecked against measurements. Its energy was slow to settle, probably as electrons drifted into a level that the hole pulls down, so every functional's value may include some or all of that transfer.", "r²SCAN": 186.66, "HSE06": 186.72, "PBEsol": 186.24}]}, {"quantity": "shift from free ZrCl4's Zr bonded to 4 Cl, in eV", "methods_and_checks": ["Plane-wave PAW DFT in VASP 6.6.1, as the difference of total energies with and without a core hole, corrected on a surface for the hole's periodic images. Each functional takes the same structure, which r²SCAN+rVV10 in our DFT code relaxed, mostly from a learned potential's proposal. Each element's binding energies are tied to one measured line, so the functionals' agreement on their size shows little, and it's their changes between members that test them. The runs have a frozen core, and on our test molecules r²SCAN's 2p shifts of Al, Si, P and S were on average 6 to 7% larger than all-electron PySCF's, by up to 0.6 eV, and some metals' were off by as large a share or more. A small shift whose initial- and final-state parts nearly cancel can be off by a larger one. A member with unlike atoms of an element gives the sort that its note names. Unless the quantity names an element, that atom can be of another element from one member to the next, as the one that binds comes first. Outside metals each face has its own zero, its vacuum level, so a change of binding energy between faces includes that of their potentials, and spectra wouldn't show it as it stands. Members can differ in their site and coverage, and their own records have the known errors."], "members": [{"member": "bare Si(100), with buckled dimers (p(2×2))", "note": "3d5/2 of Zr in ZrCl4, bonded to 4 Cl, and to 2 Si of the surface; counted from free ZrCl4's Zr bonded to 4 Cl; its own record has a doubt; its sort is unchecked against measurements. Its energy was slow to settle, probably as electrons drifted into a level that the hole pulls down, so every functional's value may include some or all of that transfer.", "r²SCAN": -3.47, "HSE06": -3.59, "PBEsol": -3.4}, {"member": "Si(100)-(2×1), with one F on each dimer atom", "note": "3d5/2 of Zr in ZrCl4, bonded to 4 Cl, and to 2 F of the surface; counted from free ZrCl4's Zr bonded to 4 Cl; its own record has a doubt; its sort is unchecked against measurements. Its energy was slow to settle, probably as electrons drifted into a level that the hole pulls down, so every functional's value may include some or all of that transfer.", "HSE06": -0.94, "PBEsol": -1.03}, {"member": "Si(100)-(2×1), with one H on each dimer atom", "note": "3d5/2 of Zr in ZrCl4, bonded to 4 Cl and H; counted from free ZrCl4's Zr bonded to 4 Cl; its own record has a doubt; its sort is unchecked against measurements. Its energy was slow to settle, probably as electrons drifted into a level that the hole pulls down, so every functional's value may include some or all of that transfer. Its values, but for PBEsol's, are from a second start, which stops sooner, with less transfer of electrons, and where a transfer is real the first may be the better.", "HSE06": -1.87, "PBEsol": -1.93}, {"member": "Si(100)-(2×1), with one NH₂ and one H on each dimer, and every NH₂ on the same side of the row", "note": "3d5/2 of Zr in ZrCl4, bonded to 4 Cl, and to 2 N of the surface; counted from free ZrCl4's Zr bonded to 4 Cl; its own record has a doubt; its sort is unchecked against measurements. Its energy was slow to settle, probably as electrons drifted into a level that the hole pulls down, so every functional's value may include some or all of that transfer.", "r²SCAN": -3.07, "HSE06": -3.06, "PBEsol": -3.12}, {"member": "Si(100)-(2×1), with one OH and one H on each dimer, and every OH on the same side of the row", "note": "3d5/2 of Zr in ZrCl4, bonded to 4 Cl, and to 2 O of the surface; counted from free ZrCl4's Zr bonded to 4 Cl; its own record has a doubt; its sort is unchecked against measurements. Its energy was slow to settle, probably as electrons drifted into a level that the hole pulls down, so every functional's value may include some or all of that transfer.", "r²SCAN": -2.69, "HSE06": -2.63, "PBEsol": -2.71}]}, {"quantity": "Cl 2p3/2 binding energy from the clean face's vacuum level, in eV", "methods_and_checks": ["Plane-wave PAW DFT in VASP 6.6.1, as the difference of total energies with and without a core hole, corrected on a surface for the hole's periodic images. Each functional takes the same structure, which r²SCAN+rVV10 in our DFT code relaxed, mostly from a learned potential's proposal. Each element's binding energies are tied to one measured line, so the functionals' agreement on their size shows little, and it's their changes between members that test them. The runs have a frozen core, and on our test molecules r²SCAN's 2p shifts of Al, Si, P and S were on average 6 to 7% larger than all-electron PySCF's, by up to 0.6 eV, and some metals' were off by as large a share or more. A small shift whose initial- and final-state parts nearly cancel can be off by a larger one. A member with unlike atoms of an element gives the sort that its note names. Unless the quantity names an element, that atom can be of another element from one member to the next, as the one that binds comes first. Outside metals each face has its own zero, its vacuum level, so a change of binding energy between faces includes that of their potentials, and spectra wouldn't show it as it stands. Members can differ in their site and coverage, and their own records have the known errors."], "members": [{"member": "bare Si(100), with buckled dimers (p(2×2))", "note": "2p3/2 of Cl in ZrCl4, bonded to Zr, and to Si of the surface; its own record has a doubt; its sort is unchecked against measurements", "r²SCAN": 204.78, "HSE06": 204.77, "PBEsol": 204.67}, {"member": "Si(100)-(2×1), with one F on each dimer atom", "note": "2p3/2 of Cl in ZrCl4, bonded to Zr; its sort is unchecked against measurements", "r²SCAN": 204.86, "HSE06": 204.9, "PBEsol": 204.85}, {"member": "Si(100)-(2×1), with one H on each dimer atom", "note": "2p3/2 of Cl in ZrCl4, bonded to Zr; its sort is unchecked against measurements", "r²SCAN": 204.25, "HSE06": 204.26, "PBEsol": 204.22}, {"member": "Si(100)-(2×1), with one NH₂ and one H on each dimer, and every NH₂ on the same side of the row", "note": "2p3/2 of Cl in ZrCl4, bonded to Zr; its sort is unchecked against measurements", "r²SCAN": 202.67, "HSE06": 202.68, "PBEsol": 202.68}, {"member": "Si(100)-(2×1), with one OH and one H on each dimer, and every OH on the same side of the row", "note": "2p3/2 of Cl in ZrCl4, bonded to Zr; its sort is unchecked against measurements", "r²SCAN": 202.73, "HSE06": 202.74, "PBEsol": 202.74}], "agreement": {"margin": 0.1, "all methods": {"on_each_member's_sign": {"agree": 5, "disagree": 0}, "on_each_pair's_order": {"agree": 8, "disagree": 0, "too_close_to_tell": 2}}, "HSE06 against r²SCAN": {"on_each_member's_sign": {"agree": 5, "disagree": 0}, "on_each_pair's_order": {"agree": 8, "disagree": 0, "too_close_to_tell": 2}, "mean_difference": 0.012, "mean_absolute_difference_as_percent_of_the_mean_size": 0.0, "mean_absolute_difference_in_changes_between_members_as_percent_of_their_mean_size": 1.6}, "PBEsol against r²SCAN": {"on_each_member's_sign": {"agree": 5, "disagree": 0}, "on_each_pair's_order": {"agree": 8, "disagree": 0, "too_close_to_tell": 2}, "mean_difference": -0.026, "mean_absolute_difference_as_percent_of_the_mean_size": 0.0, "mean_absolute_difference_in_changes_between_members_as_percent_of_their_mean_size": 4.4}}}, {"quantity": "shift from free ZrCl4's Cl bonded to Zr, in eV", "methods_and_checks": ["Plane-wave PAW DFT in VASP 6.6.1, as the difference of total energies with and without a core hole, corrected on a surface for the hole's periodic images. Each functional takes the same structure, which r²SCAN+rVV10 in our DFT code relaxed, mostly from a learned potential's proposal. Each element's binding energies are tied to one measured line, so the functionals' agreement on their size shows little, and it's their changes between members that test them. The runs have a frozen core, and on our test molecules r²SCAN's 2p shifts of Al, Si, P and S were on average 6 to 7% larger than all-electron PySCF's, by up to 0.6 eV, and some metals' were off by as large a share or more. A small shift whose initial- and final-state parts nearly cancel can be off by a larger one. A member with unlike atoms of an element gives the sort that its note names. Unless the quantity names an element, that atom can be of another element from one member to the next, as the one that binds comes first. Outside metals each face has its own zero, its vacuum level, so a change of binding energy between faces includes that of their potentials, and spectra wouldn't show it as it stands. Members can differ in their site and coverage, and their own records have the known errors."], "members": [{"member": "bare Si(100), with buckled dimers (p(2×2))", "note": "2p3/2 of Cl in ZrCl4, bonded to Zr, and to Si of the surface; counted from free ZrCl4's Cl bonded to Zr; its own record has a doubt; its sort is unchecked against measurements", "r²SCAN": -1.21, "HSE06": -1.26, "PBEsol": -1.34}, {"member": "Si(100)-(2×1), with one F on each dimer atom", "note": "2p3/2 of Cl in ZrCl4, bonded to Zr; counted from free ZrCl4's Cl bonded to Zr; its sort is unchecked against measurements", "r²SCAN": -1.14, "HSE06": -1.13, "PBEsol": -1.16}, {"member": "Si(100)-(2×1), with one H on each dimer atom", "note": "2p3/2 of Cl in ZrCl4, bonded to Zr; counted from free ZrCl4's Cl bonded to Zr; its sort is unchecked against measurements", "r²SCAN": -1.75, "HSE06": -1.76, "PBEsol": -1.79}, {"member": "Si(100)-(2×1), with one NH₂ and one H on each dimer, and every NH₂ on the same side of the row", "note": "2p3/2 of Cl in ZrCl4, bonded to Zr; counted from free ZrCl4's Cl bonded to Zr; its sort is unchecked against measurements", "r²SCAN": -3.33, "HSE06": -3.35, "PBEsol": -3.32}, {"member": "Si(100)-(2×1), with one OH and one H on each dimer, and every OH on the same side of the row", "note": "2p3/2 of Cl in ZrCl4, bonded to Zr; counted from free ZrCl4's Cl bonded to Zr; its sort is unchecked against measurements", "r²SCAN": -3.27, "HSE06": -3.28, "PBEsol": -3.27}], "agreement": {"margin": 0.1, "all methods": {"on_each_member's_sign": {"agree": 5, "disagree": 0}, "on_each_pair's_order": {"agree": 8, "disagree": 0, "too_close_to_tell": 2}}, "HSE06 against r²SCAN": {"on_each_member's_sign": {"agree": 5, "disagree": 0}, "on_each_pair's_order": {"agree": 8, "disagree": 0, "too_close_to_tell": 2}, "mean_difference": -0.016, "mean_absolute_difference_as_percent_of_the_mean_size": 0.9, "mean_absolute_difference_in_changes_between_members_as_percent_of_their_mean_size": 2.0}, "PBEsol against r²SCAN": {"on_each_member's_sign": {"agree": 5, "disagree": 0}, "on_each_pair's_order": {"agree": 8, "disagree": 0, "too_close_to_tell": 2}, "mean_difference": -0.036, "mean_absolute_difference_as_percent_of_the_mean_size": 1.9, "mean_absolute_difference_in_changes_between_members_as_percent_of_their_mean_size": 5.0}}}]}